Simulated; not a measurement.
{"step": "CH3CH* + O* → CH2CH* + OH*", "face": "Mo(111)", "about": "Part of a network of reactions for the thermal atomic layer deposition of Mo on itself. The slab was cut from the crystal at rev-vdW-DF2's lattice (a = 3.149 Å), and is 9.7 Å thick, with its lowest 50% of atoms held. In rev-vdW-DF2 its surface energy is 8% above that of the lowest face that was tried, (110). In rev-vdW-DF2's tests of this slab with Cl, CO and an adatom, a finer k-mesh than the energies' moved an energy of adsorption by up to 0.03 eV (1.5%), a wider cell (where the site was the same) by 0.010 eV (0.6%), and more held layers by 0.06 eV (3.7%), where the percentages are of those energies' mean size.", "method": "Plane-wave PAW DFT in our DFT code. rev-vdW-DF2 made the structures and vibrations, from starts that learned potentials proposed, and r²SCAN+rVV10, optB88-vdW and RPBE are single points on those structures. optB88-vdW is close kin to rev-vdW-DF2, so their agreement shows little, and RPBE has no dispersion, so it binds large fragments too weakly. A star marks what is adsorbed. Each fragment is alone in its cell on a clean face, where a film that grows is crowded and rough. Energies are electronic, with no zero-point energy unless they say so. The slab is Mo84, with its lowest 42 atoms held, in a cell of 1.20 nm² by 27.5 Å, with a dipole correction. Its k-mesh is 2×2 shifted for structures and 3×3 shifted for energies, which are extrapolated from a Gaussian smearing of 0.2 eV. Each energy had a search for lower electronic states. rev-vdW-DF2's also tested for a magnet, and the other methods have spin only where it found one. Wavenumbers are with the slab held still, so by the reduced mass the stretch of a bond to one of its atoms is too low, by up to about half where that atom is much the lighter. Reactants and products are each at their lowest found, and apart, from runs that aren't among those timed here. Atoms count as bonded within 1.22 times the sum of their covalent radii plus 0.1 Å, and hollows of different stacking aren't told apart.", "search": "The learned potential PET-MAD began 18 scans and 40 guesses with the bonds half made, and refined the lowest, which it also tried at 24 other places. Another learned potential climbed from 32 copies of the lowest tops. DFT tried 3 of the lowest paths, and a lower one may exist. Moves between sites and conformers are taken to be faster than the step. One calculator jumped between all these structures, which is the likely cause of any warning on its trajectory's energy.", "known_errors": ["Against 15 barriers of small molecules on Ru, Rh, Ir and NiAl, derived from measurements (three are those of functionals that match molecular beams, one of them RPBE), the mean absolute error was 0.41 eV (46% of the mean size) in rev-vdW-DF2, 0.50 (55%) in r²SCAN+rVV10, 0.35 (39%) in optB88-vdW and 0.16 (18%) in RPBE. On average rev-vdW-DF2 put the 7 from the gas 0.56 eV (77%) too low, the 5 splittings on the surface 0.29 eV (31%) too low and the 3 recombinations 0.28 eV (22%) too high. In rev-vdW-DF2, 29 differences between them of over 0.2 eV (0.87 on average) were 58% off, and 86% had the right sign. So rev-vdW-DF2 missed our pass mark (0.2 eV and 25%, with differences under 50% off and 85% right in sign). RPBE met it. Trends between faces are barely tested. No measured case had a halogen, a precursor or a large ligand, or was on Mo or a silicide.", "A random 162 steps were searched again on PET-MAD alone, about three times as hard and from another seed. In rev-vdW-DF2 its top was over 0.1 eV lower (about 14% of a typical barrier) in 24, and that much higher in 11. Only 10 of the lower ones were converged saddles that lead to the products, and those were at most 0.5 eV lower.", "As a test of the program alone, VASP made r²SCAN+rVV10 single points on the same structures for 1099 steps of smaller fragments without spin. Its barriers differed from our DFT code's by a mean 0.004 eV (0.6% of their mean size), and by at most 0.03."], "outcome": "The top is a saddle that was converged on DFT's forces, with a negative curvature along its mode. DFT relaxations from its two sides gave the structures before and after it. Those could stop at 0.05 eV/Å, so either may be a shelf and no true minimum.", "top_above_the_reactants_eV": {"rev-vdW-DF2": 0.97, "r²SCAN+rVV10": 0.95, "optB88-vdW": 1.02, "RPBE": 0.96, "range": "0.07 eV, 7% of their mean size (0.07 eV without RPBE)"}, "reaction_energy_eV": {"rev-vdW-DF2": 0.19, "r²SCAN+rVV10": 0.09, "optB88-vdW": 0.21, "RPBE": 0.1, "range": "0.12 eV, 81% of their mean size (0.12 eV without RPBE)", "signs": "agree"}, "rates": {"about": "By transition-state theory, at kT/h over the highest in free energy of the top and the two sides, with no tunnelling, diffusion or count of equivalent paths. Where two fragments meet, a constant is per site, and is to be multiplied by both coverages. The adsorbate's atoms vibrate harmonically on a rigid slab, with imaginary modes and those under 50 cm⁻¹ raised to that, which understates the entropy of what is loosely bound.", "°C": [200, 300, 400], "forward": {"rev-vdW-DF2_zero_point_change_to_the_top_eV": -0.13, "rev-vdW-DF2_prefactor_over_the_top_at_300_°C_per_s": "8.4e+11", "log10_rate_constant_per_s": {"rev-vdW-DF2": [3.0, 4.5, 5.6], "r²SCAN+rVV10": [3.2, 4.7, 5.8], "optB88-vdW": [2.4, 4.1, 5.3], "RPBE": [3.1, 4.7, 5.8], "range": [0.8, 0.6, 0.5], "range_without_RPBE": [0.8, 0.6, 0.5]}}, "backward": {"rev-vdW-DF2_zero_point_change_to_the_top_eV": -0.13, "rev-vdW-DF2_prefactor_over_the_top_at_300_°C_per_s": "4.0e+12", "log10_rate_constant_per_s": {"rev-vdW-DF2": [5.6, 6.8, 7.7], "r²SCAN+rVV10": [4.8, 6.1, 7.1], "optB88-vdW": [5.3, 6.6, 7.5], "RPBE": [4.9, 6.2, 7.2], "range": [0.8, 0.7, 0.6], "range_without_RPBE": [0.8, 0.7, 0.6]}}}, "in_rev-vdW-DF2": {"apart": {"CH3CH*": "C to 3 Mo", "O*": "O to 4 Mo", "CH2CH*": "C to 2 Mo (×2); H to 1 Mo", "OH*": "O to 2 Mo"}, "along_the_path": {"before": {"eV_against_the_top_on_the_structures_mesh": -0.77, "parting_C3–H5_Å": 1.1, "forming_H5–O7_Å": 2.18, "bonded": "C to 3 Mo; C to 1 Mo; H to 1 Mo; O to 2 Mo"}, "top": {"eV_against_the_top_on_the_structures_mesh": 0.0, "parting_C3–H5_Å": 1.44, "forming_H5–O7_Å": 1.2, "bonded": "C to 3 Mo; C to 1 Mo; H to 1 Mo; O to 2 Mo"}, "after": {"eV_against_the_top_on_the_structures_mesh": -0.55, "parting_C3–H5_Å": 2.83, "forming_H5–O7_Å": 0.98, "bonded": "C to 3 Mo; C to 1 Mo; O to 2 Mo"}}, "at_the_top": {"bonds_to_the_slab_Å": {"C1–Mo(s)": [2.15, 2.45, 2.46], "C3–Mo(s)": [2.57], "H6–Mo(s)": [2.15], "O7–Mo(s)": [2.04, 2.1]}, "own_bonds_Å": {"C1–H2": 1.11, "C1–C3": 1.45, "C3–H4": 1.1, "C3–H6": 1.15, "H5–O7": 1.2}, "bader_charge_e": -1.59, "bader_charges_e": {"C1": -0.6, "H2": 0.0, "C3": -0.29, "H4": 0.02, "H5": 0.42, "H6": -0.04, "O7": -1.1}, "work_function_eV": {"clean": 4.27, "with_it": 4.17}, "d_band_centre_of_the_bonded_atoms_when_clean_eV": -0.14, "largest_move_of_a_slab_atom_Å": 0.19, "wavenumbers_cm-1": "1442i 144 176 244 283 286 419 440 551 614 782 907 1005 1112 1187 1227 1301 1367 2311 2896 2983", "structure_Å": "C1 0.00 0.00 1.29; H2 0.18 -0.79 2.04; C3 -0.08 1.32 1.88; H4 0.21 1.42 2.93; H5 -1.33 2.00 1.65; H6 0.26 2.22 1.24; O7 -2.21 2.69 1.22; Mo(s) 0.26 -0.72 -0.72; Mo(s) -2.13 -0.21 0.09; Mo(s) 1.80 1.21 0.12; Mo(s) -3.09 2.21 -0.62; Mo(s) -1.43 4.16 0.03"}}, "run_times": ["a search for a fragment's poses with the learned potential PET-MAD (90 atoms): 151 s on 16 vCPUs (AMD EPYC).", "a search for a step's saddles with the learned potential PET-MAD (91 atoms): 1,138 s on 16 vCPUs (AMD EPYC).", "rev-vdW-DF2 search for a saddle and its ends in our DFT code, with the learned potential PET-MAD choosing the steps (91 atoms): 2,570 s on 16 vCPUs (Intel Xeon).", "rev-vdW-DF2 relaxation of a slab in our DFT code (84 atoms): 71 s on 16 vCPUs (Intel Xeon).", "rev-vdW-DF2 single point on a slab in our DFT code, with a search for lower electronic states, 3 runs (84 to 91 atoms): 73 to 595 s each on 16 vCPUs (AMD EPYC, Intel Xeon).", "r²SCAN+rVV10 single point on a slab in our DFT code, with a search for lower electronic states, 2 runs (84 to 91 atoms): 220 to 375 s each on 16 vCPUs (AMD EPYC).", "optB88-vdW single point on a slab in our DFT code, with a search for lower electronic states, 2 runs (84 to 91 atoms): 70 to 180 s each on 16 vCPUs (AMD EPYC, Intel Xeon).", "RPBE single point on a slab in our DFT code, with a search for lower electronic states, 2 runs (84 to 91 atoms): 80 to 108 s each on 16 vCPUs (AMD EPYC).", "searches for saddles and their ends with a learned potential, and not DFT (91 atoms): 17 s on one shared H100.", "rev-vdW-DF2 force constants of an adsorbate by finite differences in our DFT code, 2 runs (91 atoms): 512 to 528 s each on 16 vCPUs (AMD EPYC, Intel Xeon)."]}